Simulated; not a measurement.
{"formula": "Li(NH3)2Br", "space_group": "C2/c", "property": "relaxed structure and formation energy", "method": {"name": "r²SCAN+rVV10", "program": "dft", "known_error": "On molecular and organic crystals with hydrogen in our tests, none with a Hubbard U, it put 14 formation energies 0.1 eV per atom below their measured enthalpies, and made volumes 5% too small, on average. Its competing phases and elements may have used any of our builds. Put on one zero, their energies agreed within 0.13 meV per atom in nine of ten, but about one magnetic run in fifty ended in another state."}, "notes": ["DFT took every step of the relaxation. No distortion of lower symmetry was looked for, except any that an order of spins or orbitals brings, so the crystal may be unstable against one.", "The hull is built from a list of measured and predicted phases of these elements, in the same method. Most of those were relaxed by a learned potential and then loosely by DFT, which in a few left the potential's cell as it was.", "The formation energy leaves out zero-point energy, which matters with so much hydrogen, and in our tests those of compounds rich in N–H bonds lay 0.06 to 0.19 eV per atom below their measured enthalpies.", "The cohesive energy is relative to free atoms, and not to free molecules.", "A label such as H1 counts that element's sites, in the structure's order.", "The formation energy is relative to bcc Li, N₂ molecules, H₂ molecules and solid Br₂.", "Another structure of this formula may hold other molecules, as an isomer does, and then isn't a form of the same compound.", "In a crystal of molecules, the gap in r²SCAN+rVV10 was typically 35 to 45% narrower than by G₀W₀ in our tests."], "caution": "Some of these results are doubtful; see the notes after them.", "structure": {"cell": {"a": 6.554, "b": 13.413, "c": 6.443, "beta": 125.9}, "sites": [["Li", "4e", 0, 0.0877, 0.25], ["N", "8f", 0.3295, 0.1593, 0.3883], ["H", "8f", 0.143, 0.2659, 0.5837], ["H", "8f", 0.0061, 0.3727, 0.4664], ["H", "8f", 0.3194, 0.1464, 0.2265], ["Br", "4e", 0, 0.9038, 0.25]], "relaxed_in": "r²SCAN+rVV10", "before_relaxation": {"source": "a calculated one from the Alexandria database", "space_group": "C2/c", "cell": {"a": 8.641, "b": 11.486, "c": 6.246, "beta": 97.55}, "sites": [["Li", "4e", 0, 0.1063, 0.25], ["N", "8f", 0.2323, 0.1471, 0.2509], ["H", "8f", 0.206, 0.2766, 0.7207], ["H", "8f", 0.2064, 0.4156, 0.6578], ["H", "8f", 0.2376, 0.1262, 0.0923], ["Br", "4e", 0, 0.8848, 0.25]]}}, "values": {"formation_energy_eV_per_atom": -0.658, "energy_above_hull_meV_per_atom": 6, "cohesive_energy_eV_per_atom": 3.33, "band_gap_eV": 4.67, "gap_is_direct": false, "least_direct_gap_eV": 4.75, "density_g_per_cm3": 1.75, "volume_Å3_per_atom": 11.47, "magnetic_order": "none", "dimensions_of_bonding": 0, "is_polar": false, "nearest_neighbours_Å": {"N–H": 1.02, "Li–N": 2.03, "Li–Br": 2.47}, "neighbours": {"Li": "2 N at 2.03 Å (124° apart) and 1 Br at 2.47 Å [LiN₂Br trigonal plane; 2 more Br at 3.22 Å]", "N": "3 H at 1.02 Å and 1 Li at 2.03 Å", "H1": "1 N at 1.02 Å, facing 1 N at 2.63 Å (N–H···N 123°)", "H2": "1 N at 1.02 Å, facing 1 Br at 2.77 Å (N–H···Br 147°)", "H3": "1 N at 1.02 Å, facing 1 Br at 2.59 Å (N–H···Br 141°)", "Br": "1 Li at 2.47 Å"}, "shortest_distances_of_other_pairs_Å": {"Li–Li": 3.99}, "lowest_mixture_of_other_formulas": [{"formula": "Li(NH3)Br", "space_group": "Cmc2_1", "share_of_atoms": 0.6, "formation_energy_eV_per_atom": -0.862, "structure_is_by_analogy": true}, {"formula": "NH3", "space_group": "P2_13", "share_of_atoms": 0.4, "formation_energy_eV_per_atom": -0.365, "structure_is_from": "the Materials Project"}], "energy_above_that_mixture_meV_per_atom": 6}, "notes_on_the_results": {"notes": ["The crystal's relaxation moved far from the starting structure.", "The strongest bonds, judged by their lengths, form separate LiN₂H₆Br groups, and the shortest contact between those is H–H at 2.20 Å. Between atoms other than H it is Li–Br at 3.22 Å.", "Another structure of this formula, one built by analogy with a form of CuN₂H₆Br, in space group P1, lies 4 meV per atom below the crystal, which counts as a tie, and its volume is about 2% smaller.", "No moments survive from a start with parallel spins.", "The band gap is indirect, from a point near k = (0.28, 0, 0.2) to Γ. The least direct gap lies at Γ. Here k is in the reciprocal axes of the conventional cell."]}, "run_times": {"relaxation_and_ground_state": ["The learned potential PET-MAD, first guess at the structure, which DFT may not use (20 atoms): 26 s on 4 vCPUs (AMD EPYC).", "r²SCAN+rVV10 single point, 2 runs (20 atoms, 36 k-points, spin-polarised): 6 to 7 s each on 16 vCPUs (Intel Xeon).", "r²SCAN+rVV10 relaxation, 7 runs (20 atoms): from 4 s (48 k-points, 2 steps) to 31 s (24 k-points, 16 steps) on 16 vCPUs (Intel Xeon), summing to 93 s.", "r²SCAN+rVV10 single point with band energies, 2 runs (20 atoms, 48 k-points): 8 s (bands at 15 k-points) and 12 s (bands at 112 k-points) on 16 vCPUs (Intel Xeon).", "Together these used 35 vCPU-minutes."]}}